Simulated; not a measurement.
{"formula": "C", "crystal": "diamond", "space_group": "Fd-3m", "property": "how much a point defect lowers the lattice thermal conductivity", "of": {"defect": "Rh on C's site", "site": "8a (0.125, 0.125, 0.125)", "charge": 0, "unpaired_electrons": 1, "masses_amu": {"Rh": 102.9, "C": 12.0}, "1e20_per_cm3_as_percent_of_the_atoms": 0.056}, "method": {"programs": "VASP 6.6.1, with our own scripts for the relaxations and force constants", "steps": ["The defect's spin and starting structure were taken from a separate search of ours in VASP, among several structures. By that search's energies in r²SCAN, set against HSE06's band edges, this is its stable charge for Fermi levels from 3.07 to 4.34 eV above the valence-band top, in a gap of 5.3 eV.", "The aim was to relax it in r²SCAN in supercells of 64 and 216 sites, and in HSE06 and PBEsol in 64, and to take its force constants from moving the nearby atoms by ±0.02 Å, for its scattering of phonons. The runs have a cutoff of 420 eV and one k-point, away from Γ, but for r²SCAN's relaxation in the small supercell, which has 4 symmetric ones."], "sites_in_the_supercells": {"small": 64, "large": 216}}, "no_result": "Its force constants in r²SCAN, in the small supercell, leave one distortion unstable, but relaxing along that gained under 1 meV. So either its well is too flat for these force constants to resolve, or the single k-point has softened it, and no harmonic scattering rates can be given.", "structure": {"host": {"cell_in_Å": {"r²SCAN": {"a": 3.561}, "HSE06": {"a": 3.543}, "PBEsol": {"a": 3.555}}, "sites_in_r²SCAN": [["C", "8a", 0.125, 0.125, 0.125]], "origin_choice": 2, "starting_structure": "a measured one from the Crystallography Open Database"}}, "run_times": ["r²SCAN relaxation in VASP, 2 runs (64 atoms): 556 to 734 s each on 32 vCPUs (AMD EPYC, Intel Xeon).", "r²SCAN relaxation in VASP, 2 runs (64 atoms): 49 to 53 s each on 16 vCPUs (AMD EPYC, Intel Xeon).", "r²SCAN force constants in VASP (64 atoms): 2,057 s on 16 vCPUs (AMD EPYC).", "the change in the force constants, and the supercell's stability: 1 s on 4 vCPUs (Intel Xeon)."]}